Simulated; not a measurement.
{"formula": "Fe2SiO4", "space_group": "Pnma", "property": "relaxed structure and ground state", "method": {"name": "HSEsol", "program": "dft", "in_general": "The crystal is relaxed with density functional theory in a plane-wave PAW code, using HSEsol, a hybrid of PBEsol with a quarter of exact exchange at short range, with spin. DFT starts from a learned potential's guess (PET-MAD or PET-OMat) where that lies near the starting structure, and from the starting structure too where the guess goes far. A few collinear magnetic orders are tried wherever a moment survives, and the relaxation keeps the starting symmetry unless such an order lowers it. All this is at 0 K, for perfectly ordered crystals, without zero-point energy, spin–orbit coupling, a Hubbard U or long-range dispersion forces. Here r²SCAN relaxes each crystal first and searches its magnetic orders. HSEsol then relaxes it again on a coarser k-mesh, and its energy is corrected to the usual mesh by the change that r²SCAN shows between the two. In HSE06, where we tested it, that leaves an error of about 2 meV per atom in an insulator, and up to 20 in a metal. Where both functionals give a crystal no moments and a gap of over 0.15 eV, and r²SCAN shows that the coarser mesh displaces its structure, that is corrected in the same way.", "caveats": ["HSEsol keeps HSE06's screening length, which HSE06's authors chose partly by its agreement with 13 solids' measured band gaps, and this crystal may have been among them."]}, "values": {"volume_Å3_per_atom": 10.66, "density_g_per_cm3": 4.53, "formation_energy_eV_per_atom": -2.199, "band_gap_eV": 2.88, "least_direct_gap_eV": 2.96, "magnetic_order": "antiferromagnetic", "net_spin_moment_μB_per_formula_unit": 0.0, "largest_atomic_spin_moment_μB": 3.46}, "structure": {"cell": {"a": 10.357, "b": 6.026, "c": 4.783}, "sites": [["Fe", "4a", 0, 0, 0], ["Fe", "4c", 0.2203, 0.25, 0.485], ["Si", "4c", 0.4029, 0.25, 0.9303], ["O", "4c", 0.048, 0.25, 0.7098], ["O", "4c", 0.409, 0.25, 0.2689], ["O", "8d", 0.1659, 0.5346, 0.2885]], "relaxed_in": "HSEsol", "starting_structure": "a measured one from the Crystallography Open Database", "before_relaxation": {"space_group": "Pnma", "cell": {"a": 10.471, "b": 6.086, "c": 4.818}, "sites": [["Fe", "4a", 0, 0, 0], ["Fe", "4c", 0.22, 0.25, 0.4853], ["Si", "4c", 0.4025, 0.25, 0.9292], ["O", "4c", 0.0471, 0.25, 0.7076], ["O", "4c", 0.4072, 0.25, 0.2687], ["O", "8d", 0.1637, 0.5383, 0.2884]]}}, "measured": ["Measured at 293 K: a = 10.471 Å, b = 6.086 Å and c = 4.818 Å (Smyth, American Mineralogist 60, 1092, 1975; COD 9000469). The relaxed volume is 2.8% smaller. In the measured cell, the relaxed fractional coordinates put every atom within 0.04 Å of its measured place."], "notes_on_the_results": {"notes": ["Relaxed Fe₂SiO₄: space group Pnma, 28 atoms in the primitive cell, 10.66 Å³ per atom, 4.53 g/cm³", "Neighbours: Fe1 has 6 O (2 at 2.09, 2 at 2.11 and 2 at 2.21 Å) [FeO₆ octahedron, angles 73 to 107°]. Fe2 has 6 O at 2.04 to 2.28 Å [FeO₆ octahedron, uneven bonds, angles 70 to 115°]. Si has 4 O (1 at 1.62, 2 at 1.63 and 1 at 1.65 Å) [SiO₄ tetrahedron, angles 103 to 116°]. O1 has 1 Si at 1.65 Å and 3 Fe (1 at 2.08 and 2 at 2.11 Å). O2 has 1 Si at 1.62 Å and 3 Fe (2 at 2.09 and 1 at 2.21 Å). O3 has 1 Si at 1.63 Å and 3 Fe (1 at 2.04, 1 at 2.21 and 1 at 2.28 Å). The shortest Fe–Si distance is 2.74 Å, Fe–Fe 3.01 Å and Si–Si 3.68 Å.", "Formation energy: −2.199 eV per atom, from ferromagnetic bcc Fe (space group Im-3m), Si (space group Fd-3m) and O₂ molecules.", "Magnetism: antiferromagnetic, with no net moment. Spins are parallel out to 3.27 Å, and opposed in all of the Fe1–Fe2 pairs at 3.59 Å and in all at 3.68 Å. The spins form alternating (001) layers, 2.4 Å apart. The moments within atomic spheres, whose radii are about 0.4 of each atom's shortest bond and so grow with it, are Fe1 ±3.46, Fe2 ±3.42, O1 ±0.04, O2 ±0.09 μB. r²SCAN searched the magnetic orders from 38 collinear starts, and its best with opposed spins was then relaxed in HSEsol, as were parallel spins. In HSEsol it lies 19.2 meV per Fe below them. In r²SCAN itself, the best order with opposed spins lies 24 meV per Fe below parallel spins.", "r²SCAN had relaxed the crystal to 10.85 Å³ per atom.", "Band gap (HSEsol): 2.88 eV, indirect, from the zone-boundary point k = (0, 0, 0.5) to Γ. The least direct gap is 2.96 eV, at Γ. On this structure r²SCAN's gap is 0.40 eV, from the zone-boundary point k = (0, 0, 0.5) to the zone-boundary point k = (0.5, 0, 0), and its least direct gap is 0.47 eV. Here k is in the reciprocal axes of the conventional cell."]}, "run_times": {"this_calculation": ["The learned potential PET-OMat, first guess at the structure, which DFT may not use (28 atoms): 15 s on 4 vCPUs (AMD EPYC).", "r²SCAN single point, 8 runs (28 atoms): from 13 s (40 k-points, light settings) to 93 s (32 k-points, spin-polarised) on 4 vCPUs, summing to 8.6 min.", "r²SCAN single point, 39 runs (spin-polarised): from 12 s (28 atoms, 40 k-points, light settings) to 1.7 min (28 atoms, 120 k-points) on 16 vCPUs, summing to 22 min.", "r²SCAN single point (28 atoms, 120 k-points, spin-polarised): 1.8 min on 32 vCPUs (Intel Xeon).", "r²SCAN relaxation, 2 runs (28 atoms, 72 k-points, spin-polarised): 2.5 min (7 steps) and 2.8 min (6 steps) on 16 vCPUs.", "r²SCAN relaxation (28 atoms, 72 k-points, spin-polarised, 9 steps): 9.7 min on 32 vCPUs (AMD EPYC).", "r²SCAN relaxation, with its SCF unconverged (28 atoms, 72 k-points, spin-polarised): 2.0 min on 16 vCPUs (AMD EPYC).", "HSEsol single point, 4 runs (28 atoms, 32 k-points, spin-polarised): 6.5 to 24 min each on 16 vCPUs (AMD EPYC), summing to 60 min.", "PBEsol+U single point, 4 runs (28 atoms, 8 k-points, spin-polarised): 13 to 26 s each on 4 vCPUs (AMD EPYC), summing to 77 s.", "PBEsol+U search for the lowest filling of the orbitals, 2 runs (28 atoms, 8 k-points, spin-polarised, light settings): 40 to 87 s each on 4 vCPUs (AMD EPYC).", "HSEsol relaxation, 2 runs (28 atoms, 32 k-points, spin-polarised, 7 steps): 50 to 64 min each on 16 vCPUs.", "r²SCAN single point with band energies, 2 runs (28 atoms, 120 k-points, spin-polarised): 78 s (bands at 149 k-points) and 1.7 min (bands at 35 k-points) on 16 vCPUs (AMD EPYC).", "HSEsol single point with band energies (28 atoms, 30 k-points, bands at 2 k-points, spin-polarised): 8.4 min on 16 vCPUs (AMD EPYC).", "Together these used 64 vCPU-hours."]}}